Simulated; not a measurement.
{"formula": "Ba3GeS5", "space_group": "Pnma", "property": "the band gap in LAK, TASK, mTASK or HLE17, semilocal stand-ins for a hybrid", "method": {"name": "a meta-GGA made for gaps, starting from the crystal as relaxed in r²SCAN+rVV10", "program": "VASP 6.6.1", "settings": {"functional": "HLE17"}, "run_in": "HLE17", "in_general": "Each meta-GGA is self-consistent on the ground state's structure and magnetic order, without spin–orbit coupling. Against measured gaps, our mean signed errors for s–p semiconductors and for insulators over 4.5 eV were: TASK +0.1 and −0.5 eV, mTASK +0.4 and +0.5, LAK −0.2 and −2.4, HLE17 −0.3 and −1.7, and r²SCAN −0.6 and −2.5. All were low for oxides with empty d shells, and TASK averaged −0.7 in oxides and fluorides. VASP gives the levels, and our own scripts find the band edges. Any check in GPAW calls Libxc through a wrapper of our own for LAK and HLE17, and makes some of its PAW files afresh.", "caveats": ["HLE17's authors scaled its exchange and correlation empirically, partly to match semiconductors' measured band gaps, and this crystal may have been among those used."]}, "values": {"band_gap_in_HLE17_in_eV": 2.36, "excess_of_the_least_direct_gap_over_the_band_gap_in_HLE17_in_eV": 0.05}, "structure": {"cell": {"a": 12.001, "b": 9.564, "c": 8.599}, "sites": [["Ba", "4c", 0.0203, 0.25, 0.1128], ["Ba", "8d", 0.182, 0.0179, 0.5761], ["Ge", "4c", 0.4008, 0.25, 0.8054], ["S", "4c", 0.2188, 0.25, 0.8493], ["S", "4c", 0.2657, 0.25, 0.3182], ["S", "4c", 0.4988, 0.25, 0.0201], ["S", "8d", 0.0557, 0.5593, 0.1801]], "relaxed_in": "r²SCAN+rVV10", "starting_structure": "a measured one from the Crystallography Open Database"}, "notes_on_the_results": {"notes": ["Band gap in HLE17, by VASP, on the structure that r²SCAN+rVV10 gave: 2.36 eV, indirect, from Γ to a point near k = (0, 0, 0.4). At their nearest, the two edges' k-points lie 0.29 Å⁻¹ apart. The least direct gap is 2.41 eV, at a point near k = (0, 0, 0.35). Here k is in the reciprocal axes of the conventional cell.", "Band gap in r²SCAN+rVV10 itself, by our DFT code in the ground state: 2.51 eV, indirect, from Γ to a point near k = (0, 0, 0.42)."]}, "run_times": {"this_calculation": ["VASP, HLE17 ground state and band-edge search (36 atoms, 12 k-points): 55 min on 16 vCPUs (AMD EPYC)."]}}